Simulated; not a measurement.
{"formula": "KNaCa2Bi2", "space_group": "P4mm", "property": "orbital make-up of the electronic states", "method": {"name": "r²SCAN+rVV10, with Löwdin's projections of the states", "program": "our DFT code", "known_error": "In our tests on 61 crystals, our DFT code and VASP agreed within 0.05 eV on a centre and 1 point on a share nine times in ten, but another choice of orbitals often changes a share by 10 to 60% of itself, and typically moves a centre by 0.1 eV, or by 0.3 for an early metal's d and 0.7 for a metal's p."}, "notes": ["Our DFT code projects the states on free atoms' orbitals, made orthogonal by Löwdin's method, and our own script averages over energy, so counts and shares are approximate.", "A shell's centre is the mean energy of the middle 80% of its filled states, over all its element's atoms, and its marks are the means around their 10% and 90% points. Its count includes its share of the bonds, so a formally empty shell has one too.", "Energies are from the valence-band top, and states are counted down to −17 eV. A shell may have gaps between its marks, so its centre is a mean and needn't be a level. Weight in a distant band can pull a mark far out, and the centre too.", "The shares of the highest filled and the lowest empty state are means over any states that are degenerate with them. Those within 0.3 eV can differ, since a flatter band nearby can outweigh that state.", "The empty d shell of Ca is projected on for the shares, and not for the counts.", "The d shell of Ca is wide enough to take in part of the neighbours' states, so its weight in the filled states can be too high.", "These states are calculated without spin–orbit coupling, which would split Bi 6p.", "The remaining notes are on the crystal's structure and ground state.", "Without spin–orbit coupling, the gap in r²SCAN+rVV10 of a compound of Pb, Bi or Po can be far wider than the real one, as it is in PbTe and Bi₂Te₃.", "With spin–orbit coupling a gap in r²SCAN+rVV10 is usually too narrow, so it needn't be nearer the real one than the gap without."], "caution": "Some of these results are doubtful; see the notes after them.", "values": {"filled_shells": {"K 3p": {"electrons_per_atom": 6.0, "centre_eV": -14.24, "lower_mark_eV": -14.3, "upper_mark_eV": -14.2}, "Bi 6s": {"electrons_per_atom": 1.8, "centre_eV": -9.28, "lower_mark_eV": -9.4, "upper_mark_eV": -9.1}, "Bi 6p": {"electrons_per_atom": 4.8, "centre_eV": -0.65, "lower_mark_eV": -1.6, "upper_mark_eV": -0.1}}, "shares_within_0.3_eV_of_the_valence_band_top_percent": {"Bi 6p": 80, "Ca 3d": 16, "the rest": 4}, "shares_within_0.3_eV_of_the_conduction_band_bottom_percent": {"Ca 3d": 37, "Bi 6s": 5, "Bi 6p": 4, "the rest": 54}, "shares_of_the_highest_filled_state_percent": {"Bi 6p": 85, "Ca 3d": 12, "the rest": 2}, "shares_of_the_lowest_empty_state_percent": {"Bi 6s": 25, "Bi 6p": 3, "the rest": 72}}, "structure": {"cell": {"a": 5.3, "c": 8.127}, "sites": [["K", "1a", 0, 0, 0], ["Na", "1b", 0.5, 0.5, 0.2567], ["Ca", "2c", 0.5, 0, 0.6344], ["Bi", "1a", 0, 0, 0.4196], ["Bi", "1b", 0.5, 0.5, 0.8576]], "relaxed_in": "r²SCAN+rVV10", "starting_structure": "a calculated one from the Open Quantum Materials Database"}, "ground_state": {"method": "r²SCAN+rVV10", "program": "our DFT code", "energy_above_hull_meV_per_atom": 74, "magnetic_order": "none"}, "notes_on_the_results": {"notes": ["The highest energy at which K 3p holds most of the states is −14.20 eV, and the next band begins 4.60 eV above that.", "The rest of the states lies in shells that aren't named, such as most elements' outer s, or in no orbital, as between the atoms. At the conduction-band bottom it is so large that the named shells are a poor description. Most metals' empty p shells aren't projected on, so their neighbours' counts and shares take in part of that weight."]}, "run_times": {"this_property": ["Our DFT code, r²SCAN+rVV10 single point with density of states, 2 runs (6 atoms, 75 k-points, 847-point k-mesh for the density of states): 15 to 25 s each on 16 vCPUs (Intel Xeon).", "Of these, the runs added for the analysis of the shells (methods run: r²SCAN+rVV10) used 6.7 vCPU-minutes.", "Of these, the runs added for the analysis of the band edges (methods run: r²SCAN+rVV10) used 4.0 vCPU-minutes.", "A calculation may also rest on runs that weren't added for it."]}}